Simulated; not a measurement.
{"material": "amorphous SiO₂/largely crystalline HfO₂ with an oxide layer of 75% Sr and 25% Ge", "family": "dipole layers between amorphous silica and largely crystalline hafnia", "design": {"dopant": "Ge", "codopant": "Sr", "share": 75}, "added_cations_1e14_per_cm2": {"Ge": 1.81, "Sr": 5.44}, "method": "Learned potentials made this structure. NEP89 quenched the two films, and PET-MAD relaxed them, and then, with every mass set to 25 u, melted the middle of the stack at 5000 K, held it at 3200 K for 4.5 ps, cooled it to 1400 K in 9 ps and then to 100 K, and relaxed it. r²SCAN at 500 eV (PAW, Γ point, dipole correction) then relaxed it for up to 12 steps, towards 0.12 eV/Å. Atoms tagged 0 stayed where the potentials put them, and those tagged 2 moved as one body. The undoped stacks' and crystalline oxides' values were calculated beforehand in the DFT code, with the same PAW files. A threshold shift is the vacuum step of a blank, which is the same stack with a layer of HfO₂, less this stack's.", "check_against_measurements": "This method missed its check: for six elements, differences between mean shifts were 0.32 V off, where 0.25 was allowed and predicting no change gives 0.44. That supports a large change's direction, and not its size. The other quantities are unchecked. No measured shift was compared for Ge. Measured with Sr alone, in other stacks: the most negative of five caps of unknown dose (Kirsch et al., Applied Physics Letters, 2008), whose shifts were 0.25 to 0.6 V in size (Sivasubramani et al., VLSI Symposium 2007).", "limits": "There is no silicon channel, gate metal or fixed charge, and the layer was put at the interface by hand. The potentials have no explicit long-range electrostatics. PET-MAD's energies favour large dipoles more than r²SCAN's do, so it probably exaggerates differences between layers. The slab's free faces can set its gap. The melt's height is fixed by an assumed volume for each oxide, which the added thickness mostly repeats.", "note": "This is one small glass. Its step scatters from glass to glass by 0.6 to 1.2 V, depending on the layer, so only the mean of many is a prediction. A state's shares are as the DFT code divides it among the atoms, and another division would give other shares.", "zero_of_the_shifts": "The blank only adds HfO₂ to HfO₂, which should shift nothing, yet its vacuum step lies 0.26 ± 0.05 V from that of the stack with no layer, for an unknown cause. So the zero of these shifts is unsure by about that much, and those from the blank were mostly more negative than the measured ones.", "threshold_shift_of_all_cells_V": {"mean": -0.923, "standard_error": 0.083, "cells": 128, "mean_from_the_stack_with_no_layer": -0.659}, "r2SCAN": {"vacuum_step_hafnia_less_silica_eV": 0.126, "slab_gap_eV": 3.568, "highest_filled_state_shares": {"Si": 0.0, "O": 0.94, "Hf": 0.05, "Sr": 0.0, "Ge": 0.0}, "lowest_empty_state_shares": {"Si": 0.16, "O": 0.69, "Hf": 0.01, "Sr": 0.13, "Ge": 0.01}, "threshold_shift_V": -1.634, "largest_force_left_eV_per_angstrom": 0.091, "dopants": {"Ge": {"effective_coordination_number": 5.37, "oxygen_bond_angstrom": 1.869, "share_of_its_oxygens_on_Si": 0.2, "share_of_its_oxygens_on_Hf": 0.8}, "Sr": {"effective_coordination_number": 4.75, "oxygen_bond_angstrom": 2.511, "share_of_its_oxygens_on_Si": 0.44, "share_of_its_oxygens_on_Hf": 0.56}}, "Si_O_Si_bridges": 44, "oxygens_on_one_Si": 8, "O_O_bonds": 0}, "structure_from_the_learned_potentials": {"cell_angstrom": [10.5, 10.5, 29.0], "elements": "Si O O O O O O Si O Si O O Si O Si Si O O O O O O O Si O Si Si Si O Si O O Si O Si O O O Si Si O O O O O O Si Si O O O O O O Si Si O O O O O Si Si O O O O Si O Si O Si O Hf Hf O Hf Hf Hf O O Hf Hf O O Hf Hf O Hf O O O O O O O Hf O Hf Hf O O O Hf O O O O O O Hf O O Hf O O O Hf O O O Hf O O O Hf O Hf O O O O O O O Hf Hf O Hf Hf O O O O O O Sr O Sr Ge Sr Sr O Ge O O O Sr O Sr O O", "tags": "000101010101000101100110101010011100000101101001111000110010110010111110122221212221221211212122211112212211221111111222222112211121212112212111111111111111111111", "positions_angstrom": [[4.192, 7.309, 6.207], [10.113, 2.678, 6.883], [5.676, 0.878, 5.085], [4.996, 4.641, 11.824], [7.445, 2.252, 6.59], [3.403, 8.423, 12.496], [2.158, 2.069, 6.361], [4.152, 9.691, 13.275], [2.629, 6.923, 5.979], [1.874, 5.4, 13.943], [1.363, 6.406, 8.307], [2.587, 5.371, 10.627], [7.486, 5.762, 8.541], [6.693, 7.176, 8.428], [5.198, 10.013, 5.904], [8.362, 0.334, 9.728], [8.448, 8.192, 6.34], [7.648, 5.281, 10.047], [0.43, 1.137, 13.038], [10.499, 6.681, 5.94], [5.989, 3.708, 5.217], [3.802, 3.208, 10.035], [1.531, 6.72, 13.095], [3.377, 1.341, 7.157], [0.952, 10.229, 15.273], [1.363, 6.176, 6.68], [0.104, 1.543, 11.517], [5.959, 2.256, 5.967], [2.878, 0.223, 13.592], [1.162, 3.162, 7.043], [6.44, 9.789, 6.925], [9.806, 2.985, 11.57], [1.371, 6.185, 9.945], [0.746, 4.363, 13.344], [8.837, 1.728, 7.188], [5.156, 6.067, 5.847], [8.263, 9.516, 8.743], [6.666, 4.734, 7.587], [5.213, 7.354, 9.045], [1.886, 8.008, 12.202], [4.788, 8.552, 5.301], [8.85, 5.138, 12.668], [4.81, 5.866, 9.583], [4.737, 2.256, 7.067], [7.234, 8.755, 11.811], [1.644, 3.34, 8.598], [6.424, 5.077, 5.993], [6.109, 9.596, 11.111], [9.606, 0.444, 10.805], [5.816, 3.834, 14.121], [1.424, 7.668, 10.653], [8.926, 6.031, 7.858], [8.643, 1.626, 8.795], [3.774, 10.405, 6.573], [4.882, 5.011, 13.48], [10.193, 4.516, 12.088], [4.245, 7.67, 7.804], [7.83, 5.786, 5.492], [5.031, 10.362, 12.066], [1.404, 4.589, 6.356], [0.875, 9.159, 12.712], [1.246, 10.389, 13.737], [8.938, 6.659, 6.347], [8.978, 0.225, 6.575], [3.278, 4.707, 13.644], [2.813, 1.052, 8.654], [0.123, 5.408, 10.727], [2.471, 2.348, 9.582], [1.522, 1.823, 10.775], [4.068, 4.766, 10.497], [6.897, 0.442, 10.423], [8.029, 9.513, 7.133], [2.719, 9.834, 18.09], [9.481, 1.517, 23.488], [4.233, 9.35, 22.388], [0.735, 7.911, 23.912], [5.982, 1.515, 23.489], [7.716, 3.272, 18.477], [9.481, 6.766, 23.487], [9.27, 7.022, 17.853], [2.483, 8.234, 22.095], [7.731, 9.353, 22.391], [2.483, 6.763, 23.484], [7.635, 4.375, 20.222], [0.729, 5.47, 23.854], [0.732, 4.1, 22.386], [9.439, 5.954, 19.69], [7.727, 5.473, 23.861], [4.116, 8.341, 18.428], [0.659, 6.824, 19.991], [7.733, 2.665, 23.915], [7.677, 9.822, 20.215], [5.983, 2.986, 22.099], [5.866, 7.133, 18.042], [7.734, 7.914, 23.915], [4.232, 7.911, 23.913], [7.731, 4.103, 22.389], [5.924, 4.435, 18.184], [5.827, 0.276, 19.84], [4.304, 3.042, 18.619], [6.29, 1.862, 18.719], [2.482, 2.983, 22.094], [4.23, 2.662, 23.913], [2.451, 0.457, 19.739], [7.727, 0.224, 23.863], [9.47, 0.264, 21.904], [2.478, 2.103, 18.303], [9.138, 1.921, 18.801], [0.735, 2.662, 23.912], [2.478, 0.259, 21.902], [2.345, 5.794, 19.795], [4.197, 9.517, 20.251], [4.273, 4.336, 20.244], [0.498, 2.984, 18.553], [3.908, 7.642, 16.361], [9.17, 9.738, 18.072], [7.225, 8.506, 16.179], [0.733, 9.35, 22.387], [9.481, 8.238, 22.1], [5.978, 0.262, 21.903], [0.729, 0.22, 23.856], [4.232, 4.1, 22.386], [2.479, 5.509, 21.902], [0.72, 1.486, 19.929], [4.145, 6.894, 19.915], [5.982, 6.763, 23.488], [5.976, 5.512, 21.901], [5.919, 5.824, 19.73], [0.759, 9.563, 20.223], [7.66, 6.985, 19.885], [4.233, 0.22, 23.859], [6.996, 5.6, 15.847], [5.983, 8.236, 22.1], [2.346, 7.039, 18.055], [9.47, 5.513, 21.902], [5.778, 7.239, 15.588], [9.613, 0.166, 19.787], [9.482, 2.987, 22.1], [2.482, 1.514, 23.486], [7.734, 8.272, 18.142], [4.232, 5.469, 23.858], [5.75, 9.695, 18.143], [9.45, 4.456, 18.29], [0.893, 4.275, 20.138], [1.703, 5.745, 15.53], [5.384, 6.512, 13.694], [8.708, 7.171, 11.282], [2.907, 4.666, 18.015], [6.358, 0.476, 16.174], [3.08, 5.98, 16.749], [2.378, 1.8, 15.912], [0.676, 8.665, 17.263], [7.476, 3.093, 16.419], [5.96, 4.084, 16.04], [4.194, 1.55, 20.032], [5.045, 9.398, 14.564], [0.519, 3.049, 16.592], [9.398, 4.843, 15.87], [4.774, 2.69, 16.534], [7.22, 3.542, 11.66], [4.529, 5.318, 15.914], [5.253, 8.626, 10.053]]}, "structure_after_r2SCAN": {"cell_angstrom": [10.5, 10.5, 29.0], "elements": "Si O O O O O O Si O Si O O Si O Si Si O O O O O O O Si O Si Si Si O Si O O Si O Si O O O Si Si O O O O O O Si Si O O O O O O Si Si O O O O O Si Si O O O O Si O Si O Si O Hf Hf O Hf Hf Hf O O Hf Hf O O Hf Hf O Hf O O O O O O O Hf O Hf Hf O O O Hf O O O O O O Hf O O Hf O O O Hf O O O Hf O O O Hf O Hf O O O O O O O Hf Hf O Hf Hf O O O O O O Sr O Sr Ge Sr Sr O Ge O O O Sr O Sr O O", "tags": "000101010101000101100110101010011100000101101001111000110010110010111110122221212221221211212122211112212211221111111222222112211121212112212111111111111111111111", "positions_angstrom": [[4.192, 7.309, 6.207], [10.113, 2.678, 6.883], [5.676, 0.878, 5.085], [4.978, 4.656, 11.718], [7.445, 2.252, 6.59], [3.248, 8.34, 12.426], [2.158, 2.069, 6.361], [4.002, 9.623, 13.176], [2.629, 6.923, 5.979], [1.733, 5.309, 13.694], [1.363, 6.406, 8.307], [2.511, 5.337, 10.583], [7.486, 5.762, 8.541], [6.693, 7.176, 8.428], [5.198, 10.013, 5.904], [8.322, 0.328, 9.72], [8.448, 8.192, 6.34], [7.612, 5.28, 10.046], [0.323, 1.123, 12.979], [10.499, 6.681, 5.94], [5.989, 3.708, 5.217], [3.777, 3.195, 10.005], [1.267, 6.67, 12.961], [3.377, 1.341, 7.157], [0.757, 10.107, 15.14], [1.363, 6.176, 6.68], [0.039, 1.504, 11.445], [5.959, 2.256, 5.967], [2.715, 0.136, 13.482], [1.162, 3.162, 7.043], [6.44, 9.789, 6.925], [9.688, 2.906, 11.38], [1.291, 6.148, 9.915], [0.7, 4.203, 13.08], [8.837, 1.728, 7.188], [5.156, 6.067, 5.847], [8.263, 9.516, 8.743], [6.666, 4.734, 7.587], [5.213, 7.354, 9.045], [1.726, 7.964, 12.114], [4.788, 8.552, 5.301], [8.776, 4.991, 12.64], [4.738, 5.872, 9.517], [4.737, 2.256, 7.067], [7.205, 8.877, 11.84], [1.644, 3.34, 8.598], [6.424, 5.077, 5.993], [6.054, 9.636, 11.097], [9.577, 0.367, 10.766], [5.699, 3.7, 13.89], [1.326, 7.644, 10.562], [8.926, 6.031, 7.858], [8.643, 1.626, 8.795], [3.774, 10.405, 6.573], [4.782, 4.978, 13.402], [10.076, 4.416, 11.922], [4.245, 7.67, 7.804], [7.83, 5.786, 5.492], [4.886, 10.335, 11.984], [1.404, 4.589, 6.356], [0.707, 9.125, 12.568], [1.081, 10.312, 13.628], [8.938, 6.659, 6.347], [8.978, 0.225, 6.575], [3.159, 4.746, 13.308], [2.813, 1.052, 8.654], [0.007, 5.374, 10.622], [2.451, 2.335, 9.585], [1.478, 1.79, 10.746], [4.011, 4.771, 10.447], [6.839, 0.472, 10.381], [8.029, 9.513, 7.133], [2.514, 9.632, 17.782], [9.246, 1.289, 23.146], [3.998, 9.122, 22.045], [0.499, 7.683, 23.569], [5.746, 1.287, 23.146], [7.528, 3.078, 18.163], [9.246, 6.538, 23.145], [9.087, 6.862, 17.611], [2.248, 8.006, 21.752], [7.495, 9.125, 22.048], [2.247, 6.535, 23.142], [7.396, 4.156, 19.892], [0.493, 5.243, 23.511], [0.497, 3.872, 22.043], [9.257, 5.745, 19.388], [7.492, 5.245, 23.518], [3.896, 8.156, 18.127], [0.473, 6.615, 19.692], [7.498, 2.437, 23.572], [7.449, 9.568, 19.852], [5.747, 2.758, 21.756], [5.679, 6.945, 17.717], [7.498, 7.687, 23.572], [3.996, 7.684, 23.571], [7.495, 3.875, 22.046], [5.726, 4.242, 17.827], [5.6, 0.066, 19.508], [4.115, 2.822, 18.309], [6.103, 1.672, 18.442], [2.247, 2.755, 21.751], [3.994, 2.434, 23.57], [2.224, 0.26, 19.412], [7.492, -0.004, 23.52], [9.235, 0.036, 21.561], [2.266, 1.926, 17.994], [8.928, 1.722, 18.461], [0.499, 2.434, 23.57], [2.242, 0.031, 21.56], [2.152, 5.584, 19.465], [3.975, 9.305, 19.92], [4.063, 4.122, 19.902], [0.274, 2.775, 18.223], [3.736, 7.438, 16.041], [8.952, 9.587, 17.741], [7.145, 8.348, 15.926], [0.497, 9.122, 22.044], [9.245, 8.01, 21.757], [5.742, 0.035, 21.56], [0.493, -0.007, 23.513], [3.996, 3.873, 22.043], [2.243, 5.281, 21.559], [0.499, 1.291, 19.611], [3.945, 6.687, 19.596], [5.747, 6.535, 23.145], [5.741, 5.284, 21.559], [5.716, 5.62, 19.41], [0.523, 9.359, 19.854], [7.448, 6.763, 19.6], [3.997, -0.008, 23.516], [6.863, 5.42, 15.638], [5.748, 8.008, 21.757], [2.157, 6.839, 17.744], [9.234, 5.285, 21.56], [5.7, 7.095, 15.428], [9.394, -0.015, 19.464], [9.246, 2.76, 21.757], [2.247, 1.286, 23.143], [7.556, 8.108, 17.926], [3.996, 5.242, 23.515], [5.526, 9.502, 17.808], [9.24, 4.264, 17.968], [0.676, 4.076, 19.779], [1.539, 5.554, 15.28], [5.388, 6.463, 13.498], [8.53, 7.109, 11.474], [2.786, 4.476, 17.655], [6.327, 0.305, 15.913], [2.94, 5.808, 16.433], [2.245, 1.755, 15.608], [0.466, 8.471, 17.024], [7.316, 2.873, 16.108], [5.811, 3.895, 15.797], [3.977, 1.33, 19.702], [4.91, 9.319, 14.437], [0.306, 2.874, 16.266], [9.234, 4.644, 15.565], [4.607, 2.502, 16.242], [7.066, 3.453, 11.632], [4.364, 5.107, 15.492], [5.261, 8.618, 10.046]]}, "run_times": ["melt and quench of 2 cells with the learned potential PET-MAD, 64 runs (162 atoms): 2,434 to 6,188 s each on 4 vCPUs (AMD EPYC, Intel Xeon).", "r²SCAN relaxation, 128 runs (162 atoms): 106 to 1,242 s each on 16 vCPUs (AMD EPYC, Intel Xeon).", "HSE06 single point, 4 runs (162 atoms): 413 to 866 s each on 16 vCPUs (AMD EPYC, Intel Xeon)."]}